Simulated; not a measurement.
{"formula": "C8H14INO2Si", "space_group": "P2_1", "property": "band gap", "method": {"name": "HSE06, without phonons or spin–orbit coupling, but for the values that name the coupling", "program": "dft", "known_error": ""}, "notes": ["The change that spin–orbit coupling makes to the gap is from HSE06 made self-consistent with it.", "Coordinates of k are in the reciprocal axes of the conventional cell."], "values": {"band_gap_eV": 3.37, "gap_type": "indirect, but nearly direct", "valence_top_at": "zone-boundary point k = (0.5, 0, −0.5)", "conduction_bottom_at": "zone-boundary point k = (0, 0, 0.5)", "least_direct_gap_eV": 3.38, "least_direct_gap_at": "zone-boundary point k = (0, 0, 0.5)", "band_gap_with_spin_orbit_eV": 3.12, "least_direct_gap_with_spin_orbit_eV": 3.14}, "structure": {"cell": {"a": 8.27, "b": 7.177, "c": 9.477, "beta": 101.81}, "sites": [["N", "2a", 0.1457, 0.0036, 0.2636], ["H", "2a", 0.0775, 0.1388, 0.0654], ["H", "2a", 0.0819, 0.8927, 0.0563], ["H", "2a", 0.064, 0.0242, 0.5889], ["H", "2a", 0.1569, 0.8189, 0.5429], ["H", "2a", 0.1922, 0.8393, 0.8324], ["H", "2a", 0.21, 0.1672, 0.8601], ["H", "2a", 0.302, 0.2111, 0.537], ["H", "2a", 0.3374, 0.7629, 0.9852], ["H", "2a", 0.3463, 0.2688, 0.0083], ["H", "2a", 0.379, 0.7271, 0.8117], ["H", "2a", 0.3905, 0.2867, 0.8339], ["H", "2a", 0.3837, 0.0306, 0.6575], ["H", "2a", 0.4325, 0.8344, 0.4569], ["H", "2a", 0.4666, 0.5476, 0.551], ["Si", "2a", 0.1734, 0.5037, 0.8579], ["C", "2a", 0.0468, 0.0108, 0.1158], ["C", "2a", 0.0623, 0.9877, 0.369], ["C", "2a", 0.1461, 0.9697, 0.5217], ["C", "2a", 0.2812, 0.7296, 0.8737], ["C", "2a", 0.2914, 0.2859, 0.8944], ["C", "2a", 0.3163, 0.0599, 0.5484], ["C", "2a", 0.3213, 1.0017, 0.2866], ["C", "2a", 0.4117, 0.9844, 0.4397], ["O", "2a", 0.0957, 0.4859, 0.6665], ["O", "2a", 0.3852, 0.0079, 0.1833], ["I", "2a", 0.2003, 0.5106, 0.244]], "relaxed_in": "r²SCAN+rVV10", "starting_structure": "a measured one from the Crystallography Open Database"}, "ground_state": {"method": "r²SCAN+rVV10", "program": "dft", "energy_above_hull_meV_per_atom": 242, "band_gap_eV": 2.57, "band_gap_with_spin_orbit_eV": 2.35, "magnetic_order": "none"}, "run_times": {"this_property": ["HSE06 single point with band energies, 2 runs (54 atoms): 22 s (8 k-points, bands at 3 k-points) and 86 s (18 k-points, bands at 6 k-points) on 16 vCPUs.", "HSE06+SOC single point with band energies (54 atoms, 8 k-points, bands at 3 k-points): 5.6 min on 32 vCPUs (Intel Xeon).", "Together these used 3.5 vCPU-hours."]}}